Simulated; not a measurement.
{"formula": "Li4Sr3P4", "space_group": "Immm", "property": "electric field gradients and quadrupole couplings", "method": {"name": "r²SCAN", "program": "dft", "known_error": "In our tests on 74 crystals, 83 quadrupole couplings of various elements lay typically 10% from the measured ones, and within 25% four times in five, though small ones can be far off."}, "notes": ["The gradients are for atoms at rest. Vzz is the tensor's principal value of largest size. A coupling is the size of eQVzz/h, for the isotope's tabulated quadrupole moment Q (Stone, IAEA, INDC(NDS)-0833, 2021). A site's number counts its element's sites in the structure's order."], "caution": "Some of these results are doubtful; see the notes after them.", "values": {"sites": {"Li": {"Vzz_1e21_V_per_m2": 0.073, "asymmetry": 0.63, "Vzz_axis": "at 63° to its shortest bond (to P)", "isotope": "7Li", "quadrupole_coupling_size_MHz": 0.071, "highest_NQR_line_MHz": 0.038}, "Sr1": {"Vzz_1e21_V_per_m2": 6.26, "asymmetry": 0.81, "isotope": "87Sr", "quadrupole_coupling_size_MHz": 46.2, "highest_NQR_line_MHz": 7.27}, "Sr2": {"Vzz_1e21_V_per_m2": 4.06, "asymmetry": 0.4, "isotope": "87Sr", "quadrupole_coupling_size_MHz": 29.9, "highest_NQR_line_MHz": 4.92}, "P1": {"Vzz_1e21_V_per_m2": 12.0, "asymmetry": 0.14}, "P2": {"Vzz_1e21_V_per_m2": 1.34, "asymmetry": 0.72}}}, "structure": {"cell": {"a": 4.406, "b": 6.802, "c": 14.655}, "sites": [["Li", "8l", 0, 0.3046, 0.323], ["Sr", "2a", 0, 0, 0], ["Sr", "4j", 0.5, 0, 0.3695], ["P", "4h", 0, 0.1671, 0.5], ["P", "4i", 0, 0, 0.2117]], "relaxed_in": "r²SCAN", "starting_structure": "a calculated one, made by putting other elements into a structure from the Materials Project or the Crystallography Open Database and relaxing it with the learned potential PET-OMat"}, "ground_state": {"method": "r²SCAN", "program": "dft", "energy_above_hull_meV_per_atom": 0, "magnetic_order": "none"}, "notes_on_the_results": {"notes": ["Where the asymmetry is near 1, Vzz's sign and axis say little.", "The remaining notes are on the crystal's structure and ground state.", "In r²SCAN, a gap as narrow as this crystal's is often half the real one, or less."]}, "run_times": {"this_property": ["r²SCAN single point with electric field gradients (11 atoms, 200 k-points): 16 s on 4 vCPUs (Intel Xeon)."]}}